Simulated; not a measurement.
{"formula": "InTe", "space_group": "R3m", "property": "point defect", "of": {"defect": "Se on Te's site", "site": ["Te", "3a", 0, 0, 0.2816]}, "method": {"name": "HSE06 supercell at one k-point, with the atoms held where r²SCAN+rVV10 left them after a search in PBEsol, and corrected for its size", "program": "VASP 6.6.1, with our DFT code for the band gap and the permittivities, and pydefect 0.10.1 for the correction"}, "notes": ["Charges from +2 to −2 were calculated, in a supercell of 48 atoms whose images lie 12.6 Å apart. There, at one mean-value k-point, away from Γ, VASP relaxed 17 defect structures with PBEsol, and then, with r²SCAN+rVV10, the best at each charge that the defect held. A relaxation stops, often at its first step in the second functional, once it is predicted to gain under 4 meV more in the first or 8 meV in the second, and that gain is counted. One that runs out of steps may have up to 50 meV left. The size correction (after Kumagai and Oba) uses a static permittivity of 8.7 to 11.7 by axis. Of two sites it is on the one that is lowest at a charge of 0, by 0.00 eV in PBEsol. Its other charges were started only there, and on another site its levels may differ.", "An electron that might trap itself beside it wasn't sought. Only the nearest neighbours are listed, so longer bonds may be left out.", "The remaining notes are on the crystal's structure and ground state.", "Without spin–orbit coupling, a narrow gap in r²SCAN+rVV10 of a compound of Sb, Te, Hg or Tl can be too wide as well as too narrow."], "values": {"host_band_gap_eV": 1.02, "stable_charges": [0], "transition_levels": []}, "structure": {"cell": {"a": 4.312, "c": 26.659}, "sites": [["In", "3a", 0, 0, 0], ["In", "3a", 0, 0, 0.1042], ["Te", "3a", 0, 0, 0.2816], ["Te", "3a", 0, 0, 0.4894]], "relaxed_in": "r²SCAN+rVV10", "starting_structure": "a calculated one from the Open Quantum Materials Database"}, "ground_state": {"method": "r²SCAN+rVV10", "program": "our DFT code", "energy_above_hull_meV_per_atom": 0, "magnetic_order": "none"}, "notes_on_the_results": {"notes": ["VASP then ran HSE06 on one of the defect's structures and on the perfect cell, with the atoms held. Those are the states that were stable in r²SCAN or might become so, and the hybrid hasn't tested any other charge. The valence-band top is the perfect cell's highest level, moved by r²SCAN's step from its k-point to the true top, and the gap of 1.0 eV is HSE06's by our DFT code. These values leave out spin–orbit coupling, which narrows the ground state's gap by 0.10 eV.", "The defect is neutral at every Fermi level, with no level found in the gap. No positive state was found to be stable in the gap. No negative state was found to be stable in the gap.", "Counting from the valence-band top, the study from r²SCAN+rVV10's energies, in the same gap, has no level in the gap.", "At a charge of 0, it has 3 In at 2.68 Å, where Te had 3 In at 2.85 Å."], "on_the_method": {"known_error": "This sort of defect wasn't checked systematically, but donors' levels deeper than 0.1 eV were 0.3 eV from measured ones on average, and anion vacancies' 0.5 eV."}}, "run_times": {"this_property": ["Our DFT code, r²SCAN single point, 2 runs (4 atoms): 6 s (81 k-points) and 9 s (338 k-points) on 4 vCPUs (AMD EPYC).", "Our DFT code, r²SCAN single point with band energies, 2 runs (4 atoms, 196 k-points): 8 s (bands at 9 k-points) and 13 s (bands at 88 k-points) on 4 vCPUs (AMD EPYC).", "Our DFT code, HSE06 single point with band energies (4 atoms, 100 k-points, bands at 2 k-points): 32 s on 16 vCPUs (AMD EPYC).", "Our DFT code, r²SCAN single point with band energies (4 atoms, 196 k-points, bands at 4 k-points): 9 s on 4 vCPUs (Intel Xeon).", "Our DFT code, r²SCAN DFPT Γ-point phonons, permittivity and Born charges with their ground state (4 atoms, 338 k-points, further k-points of its own for the field's response): 52 s on 16 vCPUs (AMD EPYC).", "pydefect, finite-size charge corrections, 13 runs: 2 to 4 s each on 4 vCPUs (AMD EPYC), summing to 36 s.", "Its runs, timed or not, include those on the perfect crystal, and the semilocal search for the defect's structures."]}}